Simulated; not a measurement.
{"formula": "CaCr2S4", "space_group": "Imma", "property": "electric field gradients and quadrupole couplings", "method": {"name": "r²SCAN", "program": "dft", "known_error": "In our tests on 74 crystals, none a known magnet or with a U, 83 quadrupole couplings lay typically 10% from the measured ones, but small ones can be far off, and in four salts with nearly degenerate d orbitals Fe's Mössbauer splittings were mostly 1.6 to 3 times too large."}, "notes": ["The gradients are for atoms at rest. Vzz is the tensor's principal value of largest size. A coupling is the size of eQVzz/h, for the isotope's tabulated quadrupole moment Q (Stone, IAEA, INDC(NDS)-0833, 2021). A site's number counts its element's sites in the structure's order.", "The gradients are those of the magnetic state, whose order, uneven filling of the orbitals or slight distortion can give a site a gradient or an asymmetry that the structure's symmetry forbids. Where it makes a site's atoms differ, the largest is given. An NQR line leaves out the hyperfine field of that order, which would split it.", "The remaining notes are on the crystal's structure and ground state.", "r²SCAN can choose the wrong magnetic order, or give one to a crystal that really has none."], "caution": "The crystal's structure or ground state is in some doubt; see the notes after the results.", "structure": {"cell": {"a": 7.258, "b": 7.403, "c": 10.183}, "sites": [["Ca", "4a", 0, 0, 0], ["Cr", "4b", 0, 0, 0.5], ["Cr", "4c", 0.25, 0.25, 0.25], ["S", "8h", 0, 0.0277, 0.2642], ["S", "8i", 0.2209, 0.25, 0.4905]], "relaxed_in": "r²SCAN", "starting_structure": "a calculated one from the Alexandria database"}, "values": {"sites": {"Ca": {"Vzz_1e21_V_per_m2": -1.34, "asymmetry": 0.12, "isotope": "43Ca", "quadrupole_coupling_size_MHz": 1.32, "highest_NQR_line_MHz": 0.282}, "Cr1": {"Vzz_1e21_V_per_m2": -3.03, "asymmetry": 0.45, "isotope": "53Cr", "quadrupole_coupling_size_MHz": 11.0, "highest_NQR_line_MHz": 5.68}, "Cr2": {"Vzz_1e21_V_per_m2": 1.85, "asymmetry": 0.7, "isotope": "53Cr", "quadrupole_coupling_size_MHz": 6.71, "highest_NQR_line_MHz": 3.62}, "S1": {"Vzz_1e21_V_per_m2": -3.67, "asymmetry": 0.11, "Vzz_axis": "at 63° to its shortest bond (to Cr)", "isotope": "33S", "quadrupole_coupling_size_MHz": 6.16, "highest_NQR_line_MHz": 3.09}, "S2": {"Vzz_1e21_V_per_m2": -3.37, "asymmetry": 0.25, "Vzz_axis": "at 66° to its shortest bond (to Cr)", "isotope": "33S", "quadrupole_coupling_size_MHz": 5.65, "highest_NQR_line_MHz": 2.86}}}, "ground_state": {"method": "r²SCAN", "program": "dft", "energy_above_hull_meV_per_atom": 51, "magnetic_order": "ferromagnetic"}, "notes_on_the_results": {"notes": ["By Löwdin's projections, S1's p orbital along the axis of Vzz holds 1.64 electrons, and the two across it 1.56 each on average; S2's p orbital along the axis of Vzz holds 1.63 electrons, and the two across it 1.57 each on average. These counts move charge from anions to cations, so they compare only between sites with like neighbours, and to about 0.03 electron. In our tests an imbalance of under 0.2 electron followed the gradient poorly.", "The remaining notes are on the crystal's structure and ground state.", "The gap depends on the magnetic order: on the k-points of the final runs in r²SCAN, an order with opposed spins at +12.1 meV per Cr has a gap about 0.4 eV wider than the given order's.", "Without a U, the gap in r²SCAN of a compound with moments on an open d shell can be several times too narrow."]}, "run_times": {"this_property": ["r²SCAN single point with electric field gradients (14 atoms, 192 k-points, spin-polarised): 19 s on 16 vCPUs (AMD EPYC).", "r²SCAN single point (14 atoms, 192 k-points, spin-polarised): 26 s on 16 vCPUs (AMD EPYC).", "Together these used 12 vCPU-minutes."]}}